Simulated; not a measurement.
{"formula": "Mg2SnSiP4", "space_group": "I-4", "property": "point defect", "of": {"defect": "Mg vacancy", "site": ["Mg", "2c", 0, 0.5, 0.25]}, "method": {"name": "r²SCAN supercell at one k-point, searched from several starting structures in PBEsol, corrected for its size, and set against HSE06's band edges", "program": "VASP 6.6.1, with our DFT code for the band edges and the permittivity, and pydefect 0.10.1 for the correction", "known_error": "This sort of defect wasn't checked systematically, but donors' levels deeper than 0.1 eV were 0.4 eV from measured ones on average, and anion vacancies' 0.6 eV; formation energies were 0.5 eV off for Schottky and Frenkel pairs, nearly all in halides, and a like calculation of neutral oxygen vacancies was 0.8 eV off."}, "notes": ["The remaining notes are on the crystal's structure and ground state.", "The gap in r²SCAN is typically 20 to 30% too narrow, by our tests."], "caution": "Some of these results are doubtful; see the notes after them.", "structure": {"cell": {"a": 5.8, "c": 10.888}, "sites": [["Mg", "2a", 0, 0, 0], ["Mg", "2c", 0, 0.5, 0.25], ["Sn", "2b", 0, 0, 0.5], ["Si", "2d", 0, 0.5, 0.75], ["P", "8g", 0.2287, 0.273, 0.8661]], "relaxed_in": "r²SCAN", "starting_structure": "a calculated one from the Open Quantum Materials Database"}, "values": {"host_band_gap_eV": 2.34, "stable_charges": [4, 3, 2, -1, -2], "further_charges_may_be_stable": true, "transition_levels": [{"charges": "+4/+3", "above_valence_band_eV": 0.02, "below_conduction_band_eV": 2.32}, {"charges": "+3/+2", "above_valence_band_eV": 0.09, "below_conduction_band_eV": 2.25}, {"charges": "+2/-1", "above_valence_band_eV": 0.81, "below_conduction_band_eV": 1.53}, {"charges": "-1/-2", "above_valence_band_eV": 1.17, "below_conduction_band_eV": 1.18}], "formation_energy_with_fermi_level_at_valence_band_top_eV": {"+4": 1.15, "+3": 1.16, "+2": 1.25, "+1": 2.32, "0": 2.92, "-1": 3.7, "-2": 4.87}, "formation_energy_with_fermi_level_in_mid_gap_eV": 2.52, "growth_for_these_energies": {"favours_the_defect": "most", "chemical_potentials_from_elements_at_0_K_eV": {"Mg": -1.32}, "in_equilibrium_with": ["elemental Sn", "solid MgSnP₂ from the Materials Project", "solid MgP₄ from the Materials Project"]}, "opposite_growth": {"chemical_potentials_from_elements_at_0_K_eV": {"Mg": -1.23}, "in_equilibrium_with": ["elemental Sn", "solid MgSnP₂ from the Materials Project", "solid Mg₃P₂ from the Materials Project"], "adds_to_formation_energy_eV": 0.1}, "unpaired_electrons": {"+4": 0, "+3": 1, "+2": 0, "-1": 1, "-2": 0}, "capture_of_a_carrier": {"charge_before": -1, "captures": "electron", "zero_phonon_line_eV": 1.18, "relaxation_energy_eV": 0.19, "mean_phonon_energy_meV": 35, "huang_rhys_factor": 5.3, "classical_barrier_to_nonradiative_capture_eV": 1.32, "emission_peak_if_radiative_eV": 0.99, "emission_width_at_300_K_eV": 0.25}}, "ground_state": {"method": "r²SCAN", "program": "our DFT code", "energy_above_hull_meV_per_atom": 4, "magnetic_order": "none"}, "notes_on_the_results": {"notes": ["Charges from +4 to −2 were calculated, in a supercell of 48 atoms whose images lie 10.7 Å apart. There, at one mean-value k-point, away from Γ, VASP relaxed 42 defect structures with PBEsol, and then, with r²SCAN, the best at each charge that the defect held. A relaxation stops, often at its first step in the second functional, once it is predicted to gain under 4 meV more in the first or 8 meV in the second, and that gain is counted. One that runs out of steps may have up to 50 meV left. The size correction (after Kumagai and Oba) uses a static permittivity of 10.3 to 10.9 by axis. Of two sites it is on the one that is lowest at a charge of −2, by 0.10 eV in PBEsol. Its other charges were started only there, and on another site its levels may differ.", "Aligned by the mean electrostatic potential, HSE06's valence-band top lies 0.29 eV below r²SCAN's, and its conduction-band bottom 0.08 eV above r²SCAN's, whose gap is 1.97 eV with the supercell's settings. These values leave out spin–orbit coupling, which hardly changes the ground state's gap. Unless it is said below, a deep level stays put while those edges move, so its depth changes by that edge's shift.", "The level (+2/−1) takes more than one electron at once (negative U), and there the charge +1 lies 0.25 eV higher and 0 lies 0.04 eV higher.", "At a charge of −2, its 4 nearest P (at first 2.57 Å away) move about 0.15 Å inwards. At a charge of −1, with one unpaired electron and 73% of the atoms' spin on four P, its 4 nearest P (at first 2.57 Å away) move about 0.1 Å inwards. At a charge of +2, one P atom nearby moves 2.7 Å, into the empty site, and then has 3 P at 2.24 to 2.37 Å. At a charge of +3, with one unpaired electron and 45% of the atoms' spin on one Sn, one P atom nearby moves 2.7 Å, into the empty site, and then has 3 P at 2.24 to 2.36 Å. At a charge of +4, one P atom nearby moves 2.7 Å, into the empty site, and then has 3 P at 2.23 to 2.37 Å.", "These energies put the crystal 4 meV per atom above its competing phases of other formulas, which is within the functional's error, so it is taken as level with them, which narrows the chemical potentials' range or fixes them.", "At a charge of −1 the defect can capture an electron from the conduction-band bottom, which frees 1.18 eV. The atoms then move, by 1.4 amu^½ Å in mass-weighted distance, and give 0.19 eV to phonons, so the emission peaks at 0.99 eV. Of that relaxation, 0.07 eV is the correction for the cell's size, mostly for the ions' polarisation beyond it. The motion and its forces are only those within the cell. By the forces that set off that motion, the phonons' mean energy is 35 meV, and so the Huang–Rhys factor is 5.3. That makes the band 0.19 eV wide at half its height in the cold, and 0.25 eV at 300 K. The two states' parabolas cross 1.3 eV up, which is the classical barrier to capture without light. Any error in HSE06's gap passes into these energies. Stiff modes rule the phonons' mean energy, so the Huang–Rhys factor is a lower bound. In our tests in GaN, this method's emission peaks were 0.15 to 0.9 eV too low.", "At a charge of +4 at least one starting structure didn't settle, or rearranged the whole cell, and is left out. At a charge of 0 or above, the vacancy's holes can bond the anions around it in many ways. So further starting structures brought those anions together, or moved one towards the empty site. The most promising new structures, if any, were also relaxed in r²SCAN, and count where it finds them clearly lower. A still lower one isn't ruled out. That near the valence-band top, and at so high a charge, (+4/+3) and (+3/+2) may not lie in the gap at all, given the error of the correction for the cell's size.", "With the Fermi level at the valence-band top, Sn on Mg's site and a distant vacancy of Sn together cost 1.8 eV less, so there this vacancy may turn into such a pair.", "The size correction reaches 1.7 eV, so the energy at a charge of +4 is less sure. The level (+4/+3) lies inside r²SCAN's own valence band, and would leave the gap if it moved with that edge to HSE06's. The level (+3/+2) lies inside r²SCAN's own valence band, and would leave the gap if it moved with that edge to HSE06's. The charge +3 is stable by only 0.03 eV, which is within this method's error, so it may not be stable at all. At a charge of +2, +3 and +4 it has in effect become P on Mg's site beside a vacancy of P. No barrier to that change was calculated, so a plain vacancy may persist, with other levels. Only the nearest neighbours are listed, so longer bonds may be left out."]}, "run_times": {"this_property": ["Our DFT code, r²SCAN single point (8 atoms, 4×4×4 k-mesh): 6 s on 4 vCPUs (AMD EPYC).", "Our DFT code, HSE06 single point with band energies (8 atoms, 4×4×4 k-mesh, bands at 2 k-points): 41 s on 16 vCPUs (AMD EPYC).", "Our DFT code, r²SCAN single point with band energies (8 atoms, 5×5×5 k-mesh, bands at 4 k-points): 9 s on 4 vCPUs (AMD EPYC).", "Our DFT code, r²SCAN DFPT Γ-point phonons, permittivity and Born charges with their ground state (8 atoms, 75 k-points, further k-points of its own for the field's response): 23 s on 16 vCPUs (AMD EPYC).", "pydefect, finite-size charge corrections, 51 runs: 2 to 3 s each on 4 vCPUs (AMD EPYC), summing to 1.9 min.", "Its runs, timed or not, include those on the perfect crystal, and any on an element, but not those behind its hull of competing phases."]}}